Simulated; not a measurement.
{"formula": "C12H12DyNaO12", "space_group": "C222_1", "property": "orbital make-up of the electronic states", "method": {"name": "r²SCAN+rVV10, with Löwdin's projections of the states", "program": "our DFT code", "known_error": "In our tests on 61 crystals, our DFT code and VASP agreed within 0.05 eV on a centre and 1 point on a share nine times in ten, but another choice of orbitals often changes a share by 10 to 60% of itself, and typically moves a centre by 0.1 eV, or by 0.3 for an early metal's d and 0.7 for a metal's p."}, "notes": ["Our DFT code projects the states on free atoms' orbitals, made orthogonal by Löwdin's method, and our own script averages over energy, so counts and shares are approximate.", "A shell's centre is the mean energy of the middle 80% of its filled states, over all its element's atoms, and its marks are the means around their 10% and 90% points. Its count includes its share of the bonds, so a formally empty shell has one too.", "What a shell has below the lowest energy that is counted, as in the 2s bands of N, O and F, is left out, so its count can be short.", "Energies are from the valence-band top, and states are counted down to −12 eV. A shell may have gaps between its marks, so its centre is a mean and needn't be a level. Weight in a distant band can pull a mark far out, and the centre too.", "The shares of the highest filled and the lowest empty state are means over any states that are degenerate with them. Those within 0.3 eV can differ, since a flatter band nearby can outweigh that state.", "The rest of the states lies in shells that aren't named, such as most elements' outer s, or in no orbital, as between the atoms. Most metals' empty p shells aren't projected on, so their neighbours' counts and shares take in part of that weight.", "The d shell of Dy is wide enough to take in part of the neighbours' states, so its weight in the filled states can be too high.", "The remaining notes are on the crystal's structure and ground state.", "Dy is calculated as trivalent, with its 4f electrons held in the core, so their moment and levels are left out. Its PAW file is pslibrary's, regenerated with an added f projector that was set by agreement with VASP.", "The gap in r²SCAN+rVV10 is usually too narrow, but the 4f levels that are left out, above all Pr's and Tb's, can really lie inside a wide gap, and make the real one narrower still."], "structure": {"cell": {"a": 6.783, "b": 30.281, "c": 7.385}, "sites": [["Na", "4b", 0, 0.1418, 0.25], ["Dy", "4b", 0, 0.6955, 0.25], ["H", "8c", 0.1106, 0.3497, 0.3838], ["H", "8c", 0.1082, 0.0985, 0.9119], ["H", "8c", 0.1201, 0.1037, 0.5958], ["H", "8c", 0.1846, 0.0305, 0.7618], ["H", "8c", 0.1845, 0.0516, 0.2425], ["H", "8c", 0.223, 0.2914, 0.2285], ["C", "4b", 0, 0.4153, 0.25], ["C", "4b", 0, 0.4645, 0.25], ["C", "4b", 0, 0.5563, 0.25], ["C", "4b", 0, 0.6052, 0.25], ["C", "8c", 0.0917, 0.2866, 0.3122], ["C", "8c", 0.1085, 0.2432, 0.4128], ["C", "8c", 0.1785, 0.4667, 0.7453], ["C", "8c", 0.178, 0.4877, 0.2564], ["O", "8c", 0.0096, 0.1007, 0.5138], ["O", "8c", 0.043, 0.2419, 0.5709], ["O", "8c", 0.0773, 0.3207, 0.4437], ["O", "8c", 0.1595, 0.395, 0.284], ["O", "8c", 0.1617, 0.3737, 0.7545], ["O", "8c", 0.1835, 0.2105, 0.3315]], "relaxed_in": "r²SCAN+rVV10", "starting_structure": "a measured one from the Crystallography Open Database"}, "values": {"filled_shells": {"Dy 5d": {"electrons_per_atom": 1.2, "centre_eV": -4.18, "lower_mark_eV": -8.0, "upper_mark_eV": -1.3}, "H 1s": {"electrons_per_atom": 0.5, "centre_eV": -5.9, "lower_mark_eV": -9.1, "upper_mark_eV": -2.4}, "C 2p": {"electrons_per_atom": 2.4, "centre_eV": -4.96, "lower_mark_eV": -9.3, "upper_mark_eV": -0.8}, "O 2p": {"electrons_per_atom": 4.8, "centre_eV": -3.45, "lower_mark_eV": -7.5, "upper_mark_eV": -1.0}}, "shares_within_0.3_eV_of_the_valence_band_top_percent": {"C 2p": 98, "O 2p": 2}, "shares_within_0.3_eV_of_the_conduction_band_bottom_percent": {"C 2p": 73, "O 2p": 21, "H 1s": 1, "Dy 5d": 1, "the rest": 4}, "shares_of_the_highest_filled_state_percent": {"C 2p": 99, "O 2p": 1}, "shares_of_the_lowest_empty_state_percent": {"C 2p": 73, "O 2p": 20, "H 1s": 2, "Dy 5d": 1, "the rest": 4}}, "ground_state": {"method": "r²SCAN+rVV10", "program": "our DFT code", "energy_above_hull_meV_per_atom": 133, "magnetic_order_without_4f_moments": "none"}, "run_times": {"this_property": ["Our DFT code, r²SCAN+rVV10 single point with density of states (76 atoms, 4×4×4 k-mesh, 648-point k-mesh for the density of states): 8.9 min on 16 vCPUs (AMD EPYC)."]}}